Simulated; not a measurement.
{"formula": "Rb3KMg2Sn2", "space_group": "Pm", "property": "effective masses", "method": {"name": "r²SCAN without spin–orbit coupling or phonons, as the bare bands' conductivity masses, averaged over each edge's carriers at 300 K", "program": "The DFT code and BoltzTraP2 26.3.1", "known_error": "In our tests against HSE06 with spin–orbit coupling, r²SCAN's mean masses were 8% off for the electrons of 12 semiconductors and 13% off for the holes of nine, which were mostly too light."}, "notes": ["A carrier's mass is the harmonic mean over directions.", "The distance to the next band is the least at one k-point, among the states within 0.1 eV of the edge.", "Coordinates of k are in the reciprocal axes of the conventional cell."], "caution": "The crystal's structure or ground state is in some doubt; see the notes after the results.", "values": {"electron_mass_mₑ": 0.36, "electron_masses_by_direction_mₑ": {"along b": 0.22, "at 5° from [10−1]": 0.39, "at 4° from [101]": 0.91}, "electron_density_of_states_mass_mₑ": 0.4, "effective_density_of_conduction_states_at_300_K_per_cm3": 6.4e+18, "conduction_bottom_at": "Γ", "distance_to_the_next_conduction_band_eV": 0.05, "hole_mass_mₑ": 1.3, "hole_masses_by_direction_mₑ": {"at 6° from [10−1]": 0.75, "along b": 1.5, "at 7° from [101]": 4.1}, "hole_density_of_states_mass_mₑ": 1.7, "effective_density_of_valence_states_at_300_K_per_cm3": 5.5e+19, "valence_top_at": "zone-boundary point k = (0.5, 0, −0.5)", "distance_to_the_next_valence_band_eV": 0.22}, "structure": {"cell": {"a": 7.193, "b": 6.641, "c": 7.303, "beta": 103.91}, "sites": [["Rb", "1a", 0, 0, 0], ["Rb", "1a", 0.3428, 0, 0.6649], ["Rb", "1b", 0.0747, 0.5, 0.3894], ["K", "1b", 0.7307, 0.5, 0.724], ["Mg", "2c", 0.5388, 0.2499, 0.1974], ["Sn", "1a", 0.7861, 0, 0.4504], ["Sn", "1b", 0.2947, 0.5, 0.9413]], "relaxed_in": "r²SCAN", "starting_structure": "a calculated one from the Open Quantum Materials Database"}, "ground_state": {"method": "r²SCAN", "program": "dft", "energy_above_hull_meV_per_atom": 2, "magnetic_order": "none"}, "notes_on_the_results": {"notes": ["The remaining notes are on the crystal's structure and ground state.", "In r²SCAN, a gap as narrow as this crystal's is often half the real one, or less."]}, "run_times": {"this_property": ["r²SCAN single point with band energies (8 atoms, 72 k-points, bands at 54 k-points): 51 s on 4 vCPUs (Intel Xeon).", "r²SCAN single point with band energies, 5 runs (8 atoms, 72 k-points): from 23 s to 43 s (both of those: bands at 320 k-points) on 16 vCPUs (Intel Xeon), summing to 2.7 min.", "BoltzTraP2, band interpolation and Boltzmann transport (8 atoms, 6 bands, 727 irreducible k-points): 37 s on 4 vCPUs (AMD EPYC).", "Together these used 49 vCPU-minutes."]}}